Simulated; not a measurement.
{"formula": "K3La2USe6", "space_group": "C2/m", "property": "altermagnetism and spin splitting", "method": {"name": "r²SCAN+rVV10", "program": "dft", "known_error": "Its classing of a given order agreed with a second analysis for all 137 antiferromagnets in our tests, so it is as sure as the calculated order and structure."}, "notes": ["The values leave out spin–orbit coupling.", "The remaining notes are on the crystal's structure and ground state.", "A partly filled 5f shell has several states in r²SCAN, and a calculation can end in one that is up to 0.1 eV per atom above the lowest, with another gap and another ranking of the magnetic orders.", "The moments on uranium are the spins alone, without the orbital moment, which opposes the spin and is usually as large or larger. The real moments on uranium, and their order, may be quite different, or they may vanish.", "r²SCAN puts the filled 5f levels of uranium too high and the empty ones too low, so the real gap may be much wider than r²SCAN's.", "With spin–orbit coupling a gap in r²SCAN+rVV10 is usually too narrow, so it needn't be nearer the real one than the gap without.", "r²SCAN+rVV10 can choose the wrong magnetic order, or give one to a crystal that really has none."], "caution": "The crystal's structure or ground state is in some doubt; see the notes after the results.", "values": {"is_altermagnet": false, "largest_spin_moment_within_a_sphere_μB": 2.68}, "structure": {"cell": {"a": 7.594, "b": 13.153, "c": 7.96, "beta": 108.55}, "sites": [["K", "2a", 0, 0, 0], ["K", "4g", 0, 0.3325, 0], ["La", "4h", 0, 0.1666, 0.5], ["U", "2d", 0, 0.5, 0.5], ["Se", "4i", 0.2431, 0, 0.7152], ["Se", "8j", 0.2361, 0.3356, 0.7152]], "relaxed_in": "r²SCAN+rVV10", "starting_structure": "a calculated one from the Alexandria database"}, "ground_state": {"method": "r²SCAN+rVV10", "program": "dft", "energy_above_hull_meV_per_atom": 1, "magnetic_order": "antiferromagnetic"}, "notes_on_the_results": {"notes": ["In the calculated order, spins are opposed in 2/3 of the U–U pairs at 7.59 Å and in none at 7.96 Å. The real crystal's pattern can be another.", "It isn't an altermagnet, since a translation takes one spin's atoms to the other's, which makes the two spins' bands the same at every k-point. None of the orders that were searched is one.", "The remaining notes are on the crystal's structure and ground state.", "The ground state's band edges weren't searched for again with spin–orbit coupling, so its gap with that may be too wide."]}}